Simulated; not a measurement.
{"formula": "Hf4PtGe", "space_group": "P4/mcc", "property": "optical response and colour of a metal", "method": {"name": "r²SCAN", "program": "dft", "known_error": "In our tests on 21 metals, its reflectance near 633 nm missed the measured one by 4 percentage points in the median, but by 19 to 28 in copper, TiN and AuAl₂, and in an earlier test by 38 in VN."}, "notes": ["The spectrum is that of independent particles, without local fields or spin–orbit coupling. The free electrons' damping isn't calculated, but taken as 0.1 eV. The transitions between bands are smeared by 0.1 eV, and their lifetimes, which would smooth peaks and dips, are left out.", "A reflectance is a flat surface's at normal incidence, and the colour is that of its mirror reflection in daylight. They and ε are means over polarisations. The film is free-standing and has that mean ε, and the sunlight is AM1.5G. The sphere is far smaller than the wavelength, and a value for a range is a mean over photon energy.", "The lowest plasmon is taken as the first energy at which ε₁ rises through zero with an ε₂ under 2, or under 5 if that zero is sharp. The strongest peak of energy loss can lie far higher. Over 8 eV ε₁ often grazes zero, so the plasmon can be many eV wide, and another zero could have counted. Its energy hasn't been tested against measurement."], "values": {"unscreened_plasma_energy_of_free_electrons_eV": 2.96, "least_unscreened_plasma_energy_over_polarisations_eV": 2.12, "polarisation_of_plasmon_and_onset": "along c", "lowest_plasmon_eV": 15.95, "interband_onset_eV": null, "reflectance_percent": {"450 nm": 48, "550 nm": 51, "633 nm": 51, "650 nm": 51}, "permittivity_at_633_nm": {"ε1": 2.0, "ε2": 19}, "interband_ε2": {"0.5 eV": 80, "0.75 eV": 53, "1 eV": 36, "1.25 eV": 28, "1.5 eV": 20, "2 eV": 19, "3 eV": 12, "5 eV": 9.9}, "colour_CIELAB": {"L*": 77, "a*": 0, "b*": 3, "C*": 3}, "sunlight_absorbed_by_an_opaque_piece_percent": 44, "daylight_through_a_10_nm_film_percent": 26, "width_of_hyperbolic_range_eV": 0.0, "absorption_of_a_small_sphere_in_water_um2_per_um3": {"400 to 700 nm": 16, "700 to 1350 nm": 6.0}, "mean_interband_ε2_from_800_to_2500_nm": 40}, "structure": {"cell": {"a": 6.594, "c": 5.395}, "sites": [["Hf", "8m", 0.1565, 0.3407, 0], ["Pt", "2a", 0, 0, 0.25], ["Ge", "2c", 0.5, 0.5, 0.25]], "relaxed_in": "r²SCAN", "starting_structure": "a calculated one from the Alexandria database"}, "ground_state": {"method": "r²SCAN", "program": "dft", "energy_above_hull_meV_per_atom": 47, "magnetic_order": "none"}, "notes_on_the_results": {"notes": ["The free electrons' plasma energy is 2.96 eV (2.1 across c and 4.2 along c). The plasmon is given for light polarised along c, where the crystal conducts best. That polarisation's ε₁ first rises through zero at 1.59 eV, but with an ε₂ of 19 that is too damped to count as a plasmon. The lowest zero that is sharp, or has little loss, is the plasmon at 15.95 eV.", "For light polarised along c, the ε₂ of the transitions between bands is already over 1 at 0.3 eV, the lowest energy that is looked at, so no onset is given. A clear window, in which it stays under 1 just above the plasmon, is looked for only where the plasmon lies under 5 eV.", "At 633 nm, depending on the polarisation, it reflects 49% across c and 55% along c, a contrast of 6 points.", "The absorption of a small sphere of it in water has no strong, clear peak between 0.5 and 5 eV, but rises to 45 μm² per μm³ by 5 eV. The sphere's plasmon needs ε₁ near −3.5 and a small ε₂.", "From 5.87 eV to 7.01 eV, ε₁ is negative for one polarisation and positive for another, and that is the widest of several such stretches. But to count as hyperbolic it has to be larger in size than ε₂ in both, and no such range is 0.05 eV wide. Within that stretch it comes nearest at 6.14 eV, where ε is 2.3 + 8.9i across c and −2.4 + 9.1i along c."]}, "run_times": {"this_property": ["r²SCAN single point with independent-particle optics (12 atoms, 250 k-points, 255 bands, k·p interpolation between the k-points): 5.2 min on 4 vCPUs (Intel Xeon)."]}}